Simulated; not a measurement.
{"formula": "Ca2(BO3)Cl", "space_group": "P2_1/c", "property": "relaxed structure and formation energy", "method": {"name": "r²SCAN", "program": "dft", "known_error": "On oxides and halides in our tests, it missed measured formation enthalpies by 0.07 eV per atom and volumes by 1% on average. Its competing phases and elements may have used any of our builds. Put on one zero, their energies agreed within 0.13 meV per atom in nine of ten, but about one magnetic run in fifty ended in another state."}, "notes": ["A learned potential took the relaxation's first steps, and DFT finished it. No distortion of lower symmetry was looked for, except any that an order of spins or orbitals brings, so the crystal may be unstable against one.", "The hull is built from a list of measured and predicted phases of these elements, in the same method. Most of those were relaxed by a learned potential and then loosely by DFT, which in a few left the potential's cell as it was.", "A label such as Ca1 counts that element's sites, in the structure's order.", "The formation energy is relative to fcc Ca, α-rhombohedral B, O₂ molecules and Cl₂ molecules.", "Our list of phases has no other structure of this formula, so none was compared.", "The gap in r²SCAN is typically 20 to 30% too narrow, by our tests."], "structure": {"cell": {"a": 3.937, "b": 8.69, "c": 12.383, "beta": 100.43}, "sites": [["Ca", "4e", 0.1703, 0.1205, 0.1169], ["Ca", "4e", 0.2049, 0.6179, 0.1389], ["B", "4e", 0.2095, 0.1337, 0.8442], ["O", "4e", 0.0166, 0.1403, 0.9273], ["O", "4e", 0.2761, 0.2299, 0.2954], ["O", "4e", 0.3013, 0.5098, 0.3117], ["Cl", "4e", 0.3033, 0.6267, 0.9119]], "relaxed_in": "r²SCAN", "before_relaxation": {"source": "a measured one from the Crystallography Open Database", "space_group": "P2_1/c", "cell": {"a": 3.948, "b": 8.692, "c": 12.402, "beta": 100.27}, "sites": [["Ca", "4e", 0.1711, 0.1214, 0.1164], ["Ca", "4e", 0.2066, 0.6173, 0.1395], ["B", "4e", 0.2094, 0.1333, 0.844], ["O", "4e", 0.0196, 0.1416, 0.9278], ["O", "4e", 0.2756, 0.2305, 0.2947], ["O", "4e", 0.3012, 0.5104, 0.3122], ["Cl", "4e", 0.3011, 0.6253, 0.9124]]}}, "values": {"formation_energy_eV_per_atom": -3.083, "energy_above_hull_meV_per_atom": 0, "cohesive_energy_eV_per_atom": 5.97, "band_gap_eV": 5.33, "gap_is_direct": false, "least_direct_gap_eV": 5.47, "density_g_per_cm3": 2.78, "volume_Å3_per_atom": 14.88, "magnetic_order": "none", "dimensions_of_bonding": 3, "is_polar": false, "nearest_neighbours_Å": {"B–O": 1.38, "Ca–O": 2.28, "Ca–Cl": 2.86}, "neighbours": {"Ca1": "5 O at 2.32 to 2.41 Å and 2 Cl at 2.86 and 3.08 Å", "Ca2": "4 O at 2.28 to 2.40 Å and 3 Cl (2 at 2.91 and 1 at 3.02 Å)", "B": "3 O (2 at 1.38 and 1 at 1.39 Å)", "O1, O2 and O3": "1 B at 1.38 to 1.39 Å and 3 Ca at 2.28 to 2.41 Å", "Cl": "5 Ca at 2.86 to 3.08 Å"}, "shortest_distances_of_other_pairs_Å": {"Ca–B": 2.74, "Ca–Ca": 3.54}, "lowest_mixture_of_other_formulas": [{"formula": "Ca3(BO3)2", "space_group": "R-3c", "share_of_atoms": 0.786, "formation_energy_eV_per_atom": -3.146, "structure_is_from": "the Materials Project"}, {"formula": "CaCl2", "space_group": "Pbcn", "share_of_atoms": 0.214, "formation_energy_eV_per_atom": -2.74, "structure_is_from": "the Materials Project"}], "energy_above_that_mixture_meV_per_atom": -24}, "measured": ["Measured at an unlisted temperature: a = 3.948 Å, b = 8.692 Å, c = 12.402 Å and β = 100.27° (Žak and Hanic, Acta Crystallographica B, 1976; COD 2105422). The relaxed volume is 0.5% smaller. In the measured cell, the relaxed fractional coordinates put every atom within 0.02 Å of its measured place.", "Measured: volume 14.96 Å³/atom (diffraction)."], "notes_on_the_results": {"notes": ["Through its 5 O and 2 Cl, Ca1 shares edges with 7 Ca and 1 B, and corners with 4 Ca and 3 B. Through its 4 O and 3 Cl, Ca2 shares edges with 8 Ca and 1 B, and corners with 4 Ca and 2 B. Through its 3 O, B shares edges with 2 Ca, and corners with 5 Ca.", "The relaxed crystal is itself among the listed phases, one from the Materials Project, and the Materials Project or the COD lists a sample in its space group.", "No moments survive from a start with parallel spins.", "The band gap is indirect, from the zone-boundary point k = (0.5, 0, 0) to Γ. The least direct gap lies at Γ. Here k is in the reciprocal axes of the conventional cell."]}, "run_times": {"relaxation_and_ground_state": ["r²SCAN single point, 2 runs (28 atoms): 10 s (24 k-points, spin-polarised) and 19 s (120 k-points) on 16 vCPUs (AMD EPYC).", "r²SCAN relaxation (28 atoms, 24 k-points, 5 steps): 11 s on 16 vCPUs (AMD EPYC).", "r²SCAN single point with band energies, 2 runs (28 atoms, 24 k-points): 19 s (bands at 69 k-points) and 19 s (bands at 20 k-points) on 16 vCPUs.", "Together these used 21 vCPU-minutes."]}}